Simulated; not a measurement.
{"title": "Co-reactant's ligand exchange, on β-Si₃N₄(0001) with 6.0 NH₂ and 6.0 NH per nm²: first SiH₃Me binds at N–H and loses H as H₂; and in this step NH₃ replaces the grafted group's H with NH₂, releasing H₂", "sort": "co-reactant's ligand exchange", "process": "Steps of this sort occur in a co-reactant's half-cycle of atomic layer deposition. These molecules and this surface are one of many combinations that were calculated for comparison, and need not be a working process.", "equation": "N–SiH₂Me* + NH₃ → N–SiHMe(NH₂)* + H₂", "notation": "A star marks what is bound to the surface. The atoms before a grafted atom count the surface's hydrogens that its ligands have taken, and it may be bonded to more. Me is methyl.", "surface": "β-Si₃N₄(0001) with 6.0 NH₂ and 6.0 NH per nm², carrying the product of N–H* + SiH₃Me → N–SiH₂Me* + H₂. Its Si atom is bonded to one NH of the face's own", "molecules": ["SiH₃Me, methylsilane", "NH₃, ammonia", "H₂, hydrogen"], "series": [{"series": "on several surfaces: first SiH₃Me binds at X–H and loses H as H₂; and in this step NH₃ replaces the grafted group's H with NH₂, releasing H₂", "what_changes": "the surface", "here": "β-Si₃N₄(0001) with 6.0 NH₂ and 6.0 NH per nm²"}, {"series": "on β-Si₃N₄(0001) with 6.0 NH₂ and 6.0 NH per nm²: first SiMeL₃ binds at N–H and loses L as HL; and in this step NH₃ replaces the grafted group's L with NH₂, releasing HL", "what_changes": "the ligand L", "here": "H"}, {"series": "on β-Si₃N₄(0001) with 6.0 NH₂ and 6.0 NH per nm²: first a precursor of Si binds at N–H and loses H as H₂; and in this step NH₃ replaces the grafted group's H with NH₂, releasing H₂", "what_changes": "the rest of the precursor", "here": "SiH₃Me"}], "method": {"slab": "The slab was cut from the bulk crystal, with five atomic planes. Its lowest layers are held at the bulk's places, and their cut bonds are capped with H. Its top was annealed with the learned potential PET-MAD-S 1.6, and r²SCAN+rVV10 then chose among several forms. The cell has r²SCAN+rVV10's own lattice constants. The crystal's own narrow channels run straight through the slab, to its held back. For this record DFT relaxed all but the 60 held atoms of the slab's 165 (Si₄₆CH₄₉N₆₉), in a periodic cell of 13.16 by 13.16 Å at 120° (1.50 nm²) that is 27.5 Å high. Any DFT that went into making the slab beforehand, as for its lattice constants, was done in our DFT code, another plane-wave PAW code.", "dft": "Plane-wave PAW DFT in VASP 6.6.1, with a cutoff of 500 eV, the Γ point alone, Gaussian smearing of 0.01 eV and a dipole correction. Each gas is one molecule in a box, at the same cutoff. The PAW datasets are VASP's C_GW_new, H_GW, N_GW_new and Si, whose projectors are applied in real space on slabs. Structures were converged on r²SCAN+rVV10's own forces, to 0.03 eV/Å unless a doubt says otherwise, by our optimiser, in which a learned potential only chooses the next point. Each energy is then a single point from a fresh start, with its total moment held at a whole number. Where a closed shell on a slab had orbitals that polarise easily, or a narrow gap, a start with opposed moments was tried too, and a triplet if that won, if the gap was narrow or, in r²SCAN+rVV10, if one atom had filled and empty levels close together. A molecule with a small gap was tried at other total moments. Other methods began from r²SCAN+rVV10's moments, and on a slab kept an open shell's total. The lowest state is given, and that search can miss a lower one. The values in HSE06-D3(BJ), rev-vdW-DF2 and RPBE are such single points on r²SCAN+rVV10's structures, and not those methods' own minima or saddles. RPBE has no dispersion term, so can put a state that dispersion binds, as it does a large adsorbed molecule, far too high. Short launches in RPBE start each run, seed its spins, and print the charges of r²SCAN+rVV10's orbitals, which they then hold still. Their energies and forces, of which VASP can warn, aren't used.", "search": "Paths were searched with the potential PET-MAD (PET-MAD-S 1.6, learned from r²SCAN without spin), with D3(BJ) added. From 8 choices of reacting atoms it relaxed 221 poses with the bonds half made, tried to climb from 36 of them to saddles, and drove the bonds from 20 other starts, and found 42 paths, repeats included. The choices were of these sorts: at the grafted Si, with the molecule's hydrogen going straight to the H; at the grafted Si, with the molecule's proton passed on by an NH₂ bonded to one Si; at the grafted Si, with the molecule's proton passed on by an NH bonded to two Si. A second learned potential made 178 further searches for saddles and relaxed 200 poses of the adsorbed gas. 9 of the lowest paths were then tried in DFT. The record gives one that runs downhill from the gas if there is one, and otherwise the lowest, preferring those without side reactions. Each saddle has a negative curvature in DFT, and was followed down on both sides. A lower path, or another reaction altogether, may exist. Any barrier between the gas and the path's start wasn't searched for in DFT.", "clusters": "A value “on a cluster” is the slab's in HSE06-D3(BJ), plus the named method's less HSE06-D3(BJ)'s on CH15N3Si2, which is cut from each structure around the reacting atoms, with H on its 4 cut bonds. A gas is its own cluster. Those runs are PySCF's, all-electron and scalar-relativistic (X2C), with density fitting and no counterpoise correction. The functionals are in x2c-TZVPPall with added diffuse functions, and the VV10 and rVV10 terms are evaluated on densities that were converged without them. CCSD(T) is on restricted Hartree–Fock orbitals in x2c-TZVPPall, with a frozen core, and without the empty natural orbitals that MP2 and HSE06 hardly fill. MP2 adds those orbitals and the step to x2c-QZVPPall with diffuse functions, without extrapolating. Whatever the cluster leaves out, such as most of a molecule's binding by dispersion, stays the hybrid's. As a test of the cut, the change from r²SCAN+rVV10 to HSE06-D3(BJ) in the barrier differs by 0.03 eV between cluster and slab, or 2% of that value. In six other cases, ωB97M-V's values on a cluster lay a mean 0.07 eV (6%) from its values on the whole slab in our DFT code, mostly binding more, and 0.19 eV (25%) for one adsorption.", "zero_point_terms": "They are harmonic, from the vibrations of 17 atoms at and around the reacting bonds, with all the others held. Each is for r²SCAN+rVV10's own states, and needn't suit a method whose value is between others. DFT's are from central differences of 0.03 Å, which soften the turning of an X–H, so that a free H₂'s or HF's reads up to about 200i cm⁻¹. "}, "known_errors": ["This sort of step missed our check against measurements. Against 4 measured apparent activation energies, of silanes with silica's OH and of water with Al–CH₃, with zero-point terms added, r²SCAN+rVV10 was off by 0.27 eV on average (31% of their mean size), and too low in 2. On the same structures the error was 0.26 eV (30%) in HSE06-D3(BJ), 0.28 eV (33%) in rev-vdW-DF2, 0.48 eV (56%) in RPBE. Of 5 differences over 0.3 eV between those cases, r²SCAN+rVV10 had the right sign in 3, and was off by 0.45 eV (55%) on average. One reference was measured in supercritical CO₂, and one is our slope through two measured rates. No barrier of a metal precursor, or on a nitride, was checked. As a rough test of energies, one molecule's ligand exchanges in r²SCAN+rVV10 released this share of a whole cycle's measured heat, which includes the film's condensation: 72% for Al₂O₃. These checks, and any counts of repeated searches, are from calculations in our DFT code, another code. On our DFT code's structures for 81 cases, VASP's barriers and energies differed from that code's by a mean 0.016 eV in r²SCAN+rVV10 (1.4% of their mean size), by 0.009 eV or less in HSE06-D3(BJ) and RPBE (under 1%), and by 0.031 eV in rev-vdW-DF2 (3%). In the 38 quickest of 64 cases that were repeated whole, r²SCAN+rVV10's values differed by a median 0.013 eV (1%). But three of those searches ended with another path or site, and had values up to fourfold, or 1.5 eV, apart.", "In 97 random steps of this kind, searched with one potential, a second search with twice the tries found a path more than 0.1 eV lower, or one with no barrier, in 16, where barriers averaged 0.9 eV. Three slower ones hadn't ended, and neither search can find a mechanism that wasn't among its routes.", "In our DFT code, a finer k-mesh moved barriers and reaction energies by under 0.01 eV on average (under 1%), and by 0.17 eV at most.", "Energies are electronic ones, extrapolated to no smearing, with no zero-point, thermal or entropy terms and no spin–orbit coupling. They hold for this slab and coverage, and the slab's size wasn't varied for this case."], "reacting_bonds": {"site_and_mechanism": "at the grafted Si, with the molecule's proton passed on by an NH₂ bonded to one Si", "bonds_to_form": ["Si159–N166", "H167–N142", "H146–H160"], "bonds_to_break": ["N166–H167", "N142–H146", "Si159–H160"]}, "outcome": "One saddle was found on the path.", "values": [{"quantity": "barrier", "definition": "The energy of the saddle less that of the adsorbed complex. The path itself starts 0.22 eV above the latter, and no barrier between those two was calculated.", "eV": {"r²SCAN+rVV10": 1.57, "CCSD(T) on a cluster": 1.75, "HSE06-D3(BJ)": 1.61, "rev-vdW-DF2": 1.5, "RPBE": 1.65, "ωB97M-V on a cluster": 1.69}, "agreement": "The slab's 3 methods with dispersion span 0.11 eV, or 7% of r²SCAN+rVV10's value.", "zero_point_term_to_add_eV": {"r²SCAN+rVV10": -0.01}}, {"quantity": "saddle's energy from the gas", "definition": "The energy of the saddle less that of the reactants apart. It's negative where the saddle lies below the gas's level.", "eV": {"r²SCAN+rVV10": 1.25, "CCSD(T) on a cluster": 1.46, "HSE06-D3(BJ)": 1.3, "rev-vdW-DF2": 1.24, "RPBE": 1.75, "ωB97M-V on a cluster": 1.39}, "agreement": "The slab's 3 methods with dispersion agree on the sign, and span 0.06 eV, or 5% of r²SCAN+rVV10's value. RPBE, without dispersion, has the same sign as r²SCAN+rVV10.", "zero_point_term_to_add_eV": {"r²SCAN+rVV10": 0.07}}, {"quantity": "reverse barrier", "definition": "The energy of the saddle less that of the path's end.", "eV": {"r²SCAN+rVV10": 1.78, "CCSD(T) on a cluster": 1.96, "HSE06-D3(BJ)": 1.76, "rev-vdW-DF2": 1.74, "RPBE": 1.91, "ωB97M-V on a cluster": 1.89}, "agreement": "The slab's 3 methods with dispersion span 0.04 eV, or 2% of r²SCAN+rVV10's value.", "zero_point_term_to_add_eV": {"r²SCAN+rVV10": 0.2}}, {"quantity": "largest rise", "definition": "Each method's own largest rise from one state to a later one, between the reactants and the products, among the states that it calculated. In r²SCAN+rVV10 it's from the adsorbed complex to the saddle.", "eV": {"r²SCAN+rVV10": 1.57, "CCSD(T) on a cluster": 1.75, "HSE06-D3(BJ)": 1.61, "rev-vdW-DF2": 1.5, "RPBE": 1.75, "ωB97M-V on a cluster": 1.69}, "agreement": "The slab's 3 methods with dispersion span 0.11 eV, or 7% of r²SCAN+rVV10's value.", "zero_point_term_to_add_eV": {"r²SCAN+rVV10": -0.01}}, {"quantity": "adsorption energy", "definition": "The energy of the adsorbed complex less that of the reactants apart. It's negative where the gas binds, before it reacts. Only places near the reacting sites were searched.", "eV": {"r²SCAN+rVV10": -0.32, "CCSD(T) on a cluster": -0.29, "HSE06-D3(BJ)": -0.3, "rev-vdW-DF2": -0.26, "RPBE": 0.1, "ωB97M-V on a cluster": -0.29}, "agreement": "The slab's 3 methods with dispersion agree on the sign, and span 0.06 eV, or 19% of r²SCAN+rVV10's value. RPBE, without dispersion, has the opposite sign to r²SCAN+rVV10.", "zero_point_term_to_add_eV": {"r²SCAN+rVV10": 0.08}}, {"quantity": "reaction energy", "definition": "The energy of the products apart less that of the reactants apart. It's negative where the step releases energy. The surface after was relaxed from this path's end, and may not be in its lowest form.", "eV": {"r²SCAN+rVV10": -0.47, "CCSD(T) on a cluster": -0.44, "HSE06-D3(BJ)": -0.38, "rev-vdW-DF2": -0.44, "RPBE": -0.18, "ωB97M-V on a cluster": -0.43}, "agreement": "The slab's 3 methods with dispersion agree on the sign, and span 0.09 eV, or 19% of r²SCAN+rVV10's value. RPBE, without dispersion, has the same sign as r²SCAN+rVV10.", "zero_point_term_to_add_eV": {"r²SCAN+rVV10": -0.16}}, {"quantity": "reaction energy to the lowest product found", "definition": "The same equation's energy, to the lowest product of a separate search over sites and conformers, which a learned potential proposed and DFT relaxed. No path to that product was calculated. This case's series take this value. Its route or site, before it relaxed: at the grafted Si, with the molecule's proton passed on by an NH₂ bonded to one Si. In it N151 is bonded to H157, H167 and Si92; Si159 is bonded to H160, N134, N166 and C162; N166 is bonded to H169, H168 and Si159; H167 is bonded to N151.", "eV": {"r²SCAN+rVV10": -0.55, "HSE06-D3(BJ)": -0.46, "rev-vdW-DF2": -0.52, "RPBE": -0.25}, "agreement": "The slab's 3 methods with dispersion agree on the sign, and span 0.09 eV, or 16% of r²SCAN+rVV10's value. RPBE, without dispersion, has the same sign as r²SCAN+rVV10."}, {"quantity": "reaction energy before anything leaves", "definition": "The energy of the path's end less that of the reactants apart.", "eV": {"r²SCAN+rVV10": -0.53, "CCSD(T) on a cluster": -0.51, "HSE06-D3(BJ)": -0.45, "rev-vdW-DF2": -0.5, "RPBE": -0.16, "ωB97M-V on a cluster": -0.5}, "agreement": "The slab's 3 methods with dispersion agree on the sign, and span 0.08 eV, or 15% of r²SCAN+rVV10's value. RPBE, without dispersion, has the same sign as r²SCAN+rVV10.", "zero_point_term_to_add_eV": {"r²SCAN+rVV10": -0.13}}, {"quantity": "desorption energy of what leaves", "definition": "The energy of the products apart less that of the path's end. It includes the surface's relaxation afterwards, and no barrier to it was searched for.", "eV": {"r²SCAN+rVV10": 0.06, "CCSD(T) on a cluster": 0.06, "HSE06-D3(BJ)": 0.07, "rev-vdW-DF2": 0.06, "RPBE": -0.02, "ωB97M-V on a cluster": 0.06}, "agreement": "The slab's 3 methods with dispersion agree on the sign, and span 0.01 eV.", "zero_point_term_to_add_eV": {"r²SCAN+rVV10": -0.03}}], "rate_constants": {"about": "log₁₀ of rates in s⁻¹ over one saddle at one site, by harmonic transition-state theory. Each takes its method's energies, and r²SCAN+rVV10's quantum vibrations of the atoms that the zero-point terms cover, with those under 50 cm⁻¹ raised to that. The spread is that of the methods with dispersion. It isn't the whole error, since tunnelling, other paths, anharmonic motion and the other atoms' entropy are left out. None is given where a barrier is too low for the theory, or from a molecule that the method binds by under 3kT. They haven't been checked against measurements, and aren't rates of growth or etching.", "tables": [{"of": "From the gas over the saddle. It's for a free site and an ideal gas at 1 Torr, and holds while adsorbed molecules mostly desorb again. None is given where they would mostly fill the site.", "rates": [{"celsius": 100, "log10_per_second": {"r²SCAN+rVV10": -15.8, "CCSD(T) on a cluster": -18.5, "HSE06-D3(BJ)": -16.5, "rev-vdW-DF2": -15.6, "RPBE": -22.5, "ωB97M-V on a cluster": -17.7}, "spread_in_decades": 2.9}, {"celsius": 200, "log10_per_second": {"r²SCAN+rVV10": -12.2, "CCSD(T) on a cluster": -14.3, "HSE06-D3(BJ)": -12.7, "rev-vdW-DF2": -12.0, "RPBE": -17.5, "ωB97M-V on a cluster": -13.6}, "spread_in_decades": 2.3}, {"celsius": 300, "log10_per_second": {"r²SCAN+rVV10": -9.8, "CCSD(T) on a cluster": -11.6, "HSE06-D3(BJ)": -10.2, "rev-vdW-DF2": -9.7, "RPBE": -14.2, "ωB97M-V on a cluster": -11.0}, "spread_in_decades": 1.9}, {"celsius": 400, "log10_per_second": {"r²SCAN+rVV10": -8.1, "CCSD(T) on a cluster": -9.6, "HSE06-D3(BJ)": -8.5, "rev-vdW-DF2": -8.0, "RPBE": -11.8, "ωB97M-V on a cluster": -9.1}, "spread_in_decades": 1.6}]}, {"of": "From the adsorbed complex over the saddle. The molecule can desorb instead, so this doesn't rank gases by how readily they react.", "rates": [{"celsius": 100, "log10_per_second": {"r²SCAN+rVV10": -9.0, "CCSD(T) on a cluster": -11.5, "HSE06-D3(BJ)": -9.5, "rev-vdW-DF2": -8.1, "RPBE": null, "ωB97M-V on a cluster": -10.6}, "spread_in_decades": 3.4}, {"celsius": 200, "log10_per_second": {"r²SCAN+rVV10": -4.7, "CCSD(T) on a cluster": -6.6, "HSE06-D3(BJ)": -5.1, "rev-vdW-DF2": -4.0, "RPBE": null, "ωB97M-V on a cluster": -5.9}, "spread_in_decades": 2.6}, {"celsius": 300, "log10_per_second": {"r²SCAN+rVV10": -1.9, "CCSD(T) on a cluster": -3.5, "HSE06-D3(BJ)": -2.2, "rev-vdW-DF2": -1.3, "RPBE": null, "ωB97M-V on a cluster": -2.9}, "spread_in_decades": 2.2}, {"celsius": 400, "log10_per_second": {"r²SCAN+rVV10": 0.1, "CCSD(T) on a cluster": -1.3, "HSE06-D3(BJ)": -0.2, "rev-vdW-DF2": 0.6, "RPBE": null, "ωB97M-V on a cluster": -0.8}, "spread_in_decades": 1.9}]}]}, "notes": ["HSE06-D3(BJ)'s exact exchange is on VASP's coarser grid (PRECFOCK = Fast). "], "states": {"about": "All of these are r²SCAN+rVV10's, unless a key names another method. An atom's number is its place in the cell, and a bonded neighbour is any atom within about 1.3 times the sum of the covalent radii, which at a saddle can be a mere contact. Energies count from the surface before the step, with any arriving gas far away. An imaginary wavenumber is from DFT's curvature along a direction that the optimiser's model gave, so its size is roughly a lower limit. Stiff vibrations are the harmonic ones above 1300 cm⁻¹, of the atoms around the reacting bonds alone. A slab's gap and edges are those of the whole thin slab at its k-points, surface states and underside included, so they aren't the material's own. Where a molecule has no bound empty level, its LUMO is a state of its box. The dipole is the whole cell's, and is positive where its positive end is on top. Bader's charges are from VASP's smooth valence density, in basins that critic2 found, and in tests lay up to 0.23 e from those of our DFT code (about 6% of Si's, and 10% of H's). ", "in_order": [{"state": "the surface before the step", "is": "a minimum", "lengths_Å": {"H146–H160": 2.31, "N142–H146": 1.01, "Si159–H160": 1.5}, "bonded_neighbours_Å": {"N142": "H148 1.01, H146 1.01, Si89 1.73", "H146": "N142 1.01", "Si159": "H161 1.49, H160 1.50, N134 1.71, C162 1.87", "H160": "Si159 1.50"}, "bader_charges_e": {"N142": -1.67, "H146": 0.42, "Si159": 2.79, "H160": -0.68}, "gap_eV": {"r²SCAN+rVV10": 3.85, "HSE06-D3(BJ)": 4.27}, "band_edges_from_the_vacuum_eV": {"r²SCAN+rVV10": {"highest_filled": -4.44, "lowest_empty": -0.59}, "HSE06-D3(BJ)": {"highest_filled": -5.05, "lowest_empty": -0.78}}, "dipole_e_Å": 0.59}, {"state": "the arriving gas", "is": "a molecule of NH₃", "lengths_Å": {"N166–H167": 1.01}, "stiff_vibrations_per_cm": [1663, 1665, 3449, 3570, 3574], "bonded_neighbours_Å": {"N166": "H168 1.01, H167 1.01, H169 1.01", "H167": "N166 1.01"}, "bader_charges_e": {"N166": -1.23, "H167": 0.41}, "homo_lumo_gap_eV": {"r²SCAN+rVV10": 6.21, "HSE06-D3(BJ)": 6.75}}, {"state": "the adsorbed complex", "is": "a minimum off the path, the lowest that was found with the gas whole, which may lie at another site", "energy_eV": -0.32, "lengths_Å": {"N166–H167": 1.02, "N166–H144": 2.11, "H167–N133": 2.12}, "bonded_neighbours_Å": {"N133": "H138 1.02, H136 1.02, Si85 1.74", "H144": "N143 1.02", "N166": "H168 1.01, H167 1.02, H169 1.02", "H167": "N166 1.02"}, "bader_charges_e": {"N133": -1.63, "H144": 0.47, "N166": -1.34, "H167": 0.46, "sum over the atoms from the gas": -0.01}, "gap_eV": {"r²SCAN+rVV10": 3.85, "HSE06-D3(BJ)": 4.29}, "dipole_e_Å": 0.56}, {"state": "the path's start", "is": "a minimum", "energy_eV": -0.1, "lengths_Å": {"Si159–N166": 3.73, "H167–N142": 3.29, "H146–H160": 3.49, "N166–H167": 1.02, "N142–H146": 1.01, "Si159–H160": 1.5}}, {"state": "the saddle", "is": "a saddle", "energy_eV": 1.25, "lengths_Å": {"Si159–N166": 1.82, "H167–N142": 1.04, "H146–H160": 1.85, "N166–H167": 2.04, "N142–H146": 1.03, "Si159–H160": 1.62}, "angles_deg": {"H167–N166–Si159": 107, "H160–Si159–N166": 83, "N166–H167–N142": 131, "H146–N142–H167": 101, "N142–H146–H160": 135, "Si159–H160–H146": 121}, "bonded_neighbours_Å": {"N142": "H146 1.03, H148 1.04, H167 1.04, Si89 1.83", "H146": "N142 1.03", "Si159": "H161 1.57, H160 1.62, N166 1.82, N134 1.85, C162 1.89", "H160": "Si159 1.62", "N166": "H168 1.02, H169 1.02, Si159 1.82", "H167": "N142 1.04"}, "bader_charges_e": {"N142": -1.57, "H146": 0.48, "Si159": 2.88, "H160": -0.7, "N166": -1.55, "H167": 0.52}, "gap_eV": {"r²SCAN+rVV10": 3.88, "HSE06-D3(BJ)": 4.3}, "dipole_e_Å": 0.12}, {"state": "the path's end", "is": "a minimum", "energy_eV": -0.53, "lengths_Å": {"Si159–N166": 1.72, "H167–N142": 1.01, "H146–H160": 0.75, "N166–H167": 2.98, "N142–H146": 2.75, "Si159–H160": 5.17}, "bonded_neighbours_Å": {"N142": "H167 1.01, H148 1.02, Si89 1.73", "H146": "H160 0.75", "Si159": "H161 1.50, N134 1.71, N166 1.72, C162 1.87", "H160": "H146 0.75", "N166": "H168 1.01, H169 1.02, Si159 1.72", "H167": "N142 1.01"}, "bader_charges_e": {"N142": -1.66, "H146": -0.01, "Si159": 2.92, "H160": 0.0, "N166": -1.69, "H167": 0.42}, "gap_eV": {"r²SCAN+rVV10": 3.9, "HSE06-D3(BJ)": 4.34}, "dipole_e_Å": 0.57}, {"state": "the surface after the step", "is": "a minimum", "lengths_Å": {"Si159–N166": 1.72, "H167–N142": 1.01, "N166–H167": 3.08}, "bonded_neighbours_Å": {"N142": "H167 1.01, H148 1.02, Si89 1.73", "Si159": "H161 1.50, N134 1.71, N166 1.72, C162 1.87", "N166": "H168 1.01, H169 1.02, Si159 1.72", "H167": "N142 1.01"}, "bader_charges_e": {"N142": -1.65, "Si159": 2.92, "N166": -1.67, "H167": 0.41}, "gap_eV": {"r²SCAN+rVV10": 3.84, "HSE06-D3(BJ)": 4.3}, "band_edges_from_the_vacuum_eV": {"r²SCAN+rVV10": {"highest_filled": -4.49, "lowest_empty": -0.65}, "HSE06-D3(BJ)": {"highest_filled": -5.11, "lowest_empty": -0.81}}, "dipole_e_Å": 0.55}, {"state": "the leaving gas", "is": "a molecule of H₂", "lengths_Å": {"H146–H160": 0.74}, "stiff_vibrations_per_cm": [4383], "bonded_neighbours_Å": {"H146": "H160 0.74", "H160": "H146 0.74"}, "bader_charges_e": {"H146": 0.0, "H160": 0.0}, "homo_lumo_gap_eV": {"r²SCAN+rVV10": 10.86, "HSE06-D3(BJ)": 11.46}}]}, "structures": {"about": "Positions in Å of the reacting groups and the atoms that hold them, with the vacuum along +z. The slab is periodic in its plane, so two bonded atoms may be printed a cell apart. The minima and saddles are r²SCAN+rVV10's.", "the path's start": "Si89 10.48 0.23 13.02; N134 8.55 -2.45 14.44; N142 10.90 1.15 14.42; H146 11.88 1.34 14.59; H148 10.43 0.85 15.27; Si159 9.06 -1.89 15.97; H160 10.53 -1.57 15.97; H161 8.38 -0.62 16.34; C162 8.77 -3.20 17.26; N166 10.97 0.34 18.28; H167 11.18 -0.17 17.42; H168 10.87 1.32 18.01; H169 11.79 0.29 18.87", "the saddle": "Si89 10.42 0.18 12.92; N134 8.76 -2.32 14.46; N142 11.07 0.91 14.47; H146 11.41 0.09 14.99; H148 11.85 1.56 14.26; Si159 9.00 -1.40 16.04; H160 10.59 -1.38 15.76; H161 7.47 -1.03 16.11; C162 9.06 -2.76 17.35; N166 9.30 0.31 16.59; H167 10.32 1.25 15.10; H168 8.53 0.72 17.11; H169 10.14 0.40 17.15", "the path's end": "Si89 10.47 0.22 13.02; N134 8.58 -2.45 14.43; N142 10.99 0.93 14.51; H146 12.49 -0.05 16.60; H148 11.93 1.31 14.48; Si159 8.28 -2.12 16.08; H160 13.00 -0.26 17.11; H161 6.83 -2.04 16.44; C162 8.99 -3.55 17.05; N166 8.90 -0.55 16.44; H167 10.37 1.59 14.97; H168 8.86 -0.21 17.39; H169 9.78 -0.27 16.00"}, "run_times": ["search for the lowest product with the learned potential PET-MAD and D3(BJ), 2 runs (167 to 169 atoms): 687 to 735 s each on 16 vCPUs (AMD EPYC, Intel Xeon).", "first guesses at the step's saddles with the learned potential PET-MAD and D3(BJ), 2 runs (167 to 169 atoms): 473 to 647 s each on 16 vCPUs (AMD EPYC, Intel Xeon).", "relaxations with a learned potential, and not DFT, 3 runs (165 to 169 atoms): 38 to 53 s each on one shared H100.", "checks of the proposed structures with the learned potential PET-MAD and D3(BJ), 3 runs (167 to 169 atoms): 44 to 192 s each on 8 vCPUs (AMD EPYC, Intel Xeon).", "search for the step's paths with the learned potential PET-MAD and D3(BJ) (169 atoms): 8,578 s on 16 vCPUs (AMD EPYC).", "searches for saddles and their ends with a learned potential, and not DFT, 3 runs (169 atoms): 28 to 540 s each on one shared H100.", "single points of a molecule or a capped cluster in HSE06-D3(BJ), ωB97M-V, r²SCAN+rVV10, in a triple-zeta basis, in PySCF, 7 runs (2 to 21 atoms): 4 to 110 s each on 8 vCPUs (AMD EPYC, Intel Xeon).", "CCSD(T) of a molecule or a capped cluster in a triple-zeta basis, with MP2 in a quadruple-zeta one, in PySCF, 7 runs (2 to 21 atoms): 4 to 256 s each on 8 vCPUs (AMD EPYC, Intel Xeon)."]}